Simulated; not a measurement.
{"formula": "Bi4GeTe7", "space_group": "P-3m1", "property": "relaxed structure and ground state", "method": {"name": "PBE+D3", "program": "dft", "in_general": "The crystal is relaxed with density functional theory in a plane-wave PAW code, using PBE+D3, with spin. That is PBE, a GGA functional, with the D3(BJ) correction for dispersion forces. DFT starts from a learned potential's guess (PET-MAD or PET-OMat) where that lies near the starting structure, and from the starting structure too where the guess goes far. A few collinear magnetic orders are tried wherever a moment survives, and the relaxation keeps the starting symmetry unless such an order lowers it. All this is at 0 K, for perfectly ordered crystals, without zero-point energy, spin–orbit coupling or a Hubbard U.", "caveats": ["Spin–orbit coupling, which is left out, may narrow or close this gap. In our tests on 266 insulators with bismuth, pooled over methods from PBE and r²SCAN to hybrids and G₀W₀, it took 0.45 eV off the gap in the median, and up to 1.7.", "The real crystal has Ge and Bi partly mixed. This is an ordered model of it."]}, "structure": {"cell": {"a": 4.35, "c": 23.677}, "sites": [["Bi", "2d", "1/3", "2/3", 0.156], ["Bi", "2d", "1/3", "2/3", 0.4138], ["Ge", "1a", 0, 0, 0], ["Te", "1b", 0, 0, 0.5], ["Te", "2c", 0, 0, 0.23], ["Te", "2d", "1/3", "2/3", 0.6602], ["Te", "2d", "1/3", "2/3", 0.9313]], "relaxed_in": "PBE+D3", "starting_structure": "a calculated one from the Materials Project", "before_relaxation": {"space_group": "P-3m1", "cell": {"a": 4.383, "c": 24.914}, "sites": [["Bi", "2d", "1/3", "2/3", 0.1505], ["Bi", "2d", "1/3", "2/3", 0.4173], ["Ge", "1a", 0, 0, 0], ["Te", "1b", 0, 0, 0.5], ["Te", "2c", 0, 0, 0.2199], ["Te", "2d", "1/3", "2/3", 0.652], ["Te", "2d", "1/3", "2/3", 0.9335]]}}, "values": {"volume_Å3_per_atom": 32.33, "density_g_per_cm3": 7.71, "formation_energy_eV_per_atom": -0.209, "band_gap_eV": 0.38, "least_direct_gap_eV": 0.38, "magnetic_order": "none"}, "notes_on_the_results": {"notes": ["Relaxed Bi₄GeTe₇: space group P-3m1, 12 atoms in the primitive cell, 32.33 Å³ per atom, 7.71 g/cm³", "Neighbours: Bi1 and Bi2 have 6 Te at 3.06 to 3.25 Å [BiTe₆ octahedron, angles 84 to 93°]. Ge has 6 Te at 2.99 Å [GeTe₆ octahedron, angles 87 to 93°]. Te1 has 6 Bi at 3.24 Å. Te2 and Te3 have 3 Bi at 3.06 Å. Te4 has 3 Ge at 2.99 Å and 3 Bi at 3.25 Å.", "The strongest bonds, judged by their lengths, form layers, and the shortest contact between those is Te–Te at 3.61 Å.", "Formation energy: −0.209 eV per atom, from rhombohedral Bi (space group R-3m), Ge (space group Fd-3m) and trigonal Te (space group P3_121).", "Magnetism: no moments survive from a start with parallel spins.", "Band gap (PBE+D3): 0.38 eV, direct, at A. Spin–orbit coupling, which is left out, may narrow or close this gap. In our tests on 266 insulators with bismuth, pooled over methods from PBE and r²SCAN to hybrids and G₀W₀, it took 0.45 eV off the gap in the median, and up to 1.7."]}, "run_times": {"this_calculation": ["PBE+D3 single point, 3 runs (12 atoms): from 6 s (36 k-points, light settings) to 9 s (27 k-points, spin-polarised) on 4 vCPUs (AMD EPYC), summing to 23 s.", "PBE+D3 relaxation (12 atoms, 98 k-points, 7 steps): 29 s on 4 vCPUs (AMD EPYC).", "PBE+D3 relaxation (12 atoms, 144 k-points, 4 steps): 6 s on 16 vCPUs (AMD EPYC).", "PBE+D3 single point with band energies, 3 runs (12 atoms, 98 k-points): from 8 s (bands at 3 k-points) to 19 s (bands at 39 k-points) on 4 vCPUs (AMD EPYC), summing to 36 s.", "s-dftd3, D3 dispersion energies at several volumes (12 atoms): 1 s on 4 vCPUs (AMD EPYC).", "Together these used 7.5 vCPU-minutes."]}}